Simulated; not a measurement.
{"formula": "C13H13BrN2O2", "space_group": "P2_1", "property": "spin–orbit splittings at the band edges", "method": {"name": "r²SCAN with spin–orbit coupling", "program": "dft", "known_error": "In our tests on 11 semiconductors with no atom heavier than tellurium, r²SCAN's split-off energies were typically 5% under the measured ones (in Carrier and Wei, arXiv:cond-mat/0403409), while its gaps are usually too narrow, and its spin splittings have had only one test against measurement (Sakano et al., arXiv:1205.3005)."}, "notes": ["The bands, and so the gap, were made self-consistent with spin–orbit coupling, with no atom moved.", "Coordinates of k are in the reciprocal axes of the conventional cell.", "The remaining notes are on the crystal's structure and ground state.", "In a crystal of molecules, the gap in r²SCAN+rVV10 was typically 35 to 45% narrower than by G₀W₀ in our tests."], "structure": {"cell": {"a": 10.312, "b": 5.587, "c": 11.038, "beta": 108.85}, "sites": [["C", "2a", 0.0041, 0, 0.3712], ["C", "2a", 0.0089, 0.2209, 0.3152], ["C", "2a", 0.0937, 0.3534, 0.015], ["C", "2a", 0.1084, 0.8287, 0.766], ["C", "2a", 0.1223, 0.3869, 0.6553], ["C", "2a", 0.2335, 0.7132, 0.7904], ["C", "2a", 0.242, 0.4913, 0.7358], ["C", "2a", 0.3093, 0.1673, 0.0892], ["C", "2a", 0.3786, 0.3685, 0.7608], ["C", "2a", 0.3825, 0.9287, 0.1253], ["C", "2a", 0.3989, 0.858, 0.2646], ["C", "2a", 0.4348, 0.6688, 0.6167], ["C", "2a", 0.4517, 0.4223, 0.6608], ["H", "2a", -0.0086, 0.3117, 0.0158], ["H", "2a", 0.0918, 0.4037, 0.9188], ["H", "2a", 0.0966, 0.9164, 0.4334], ["H", "2a", 0.102, 1.0003, 0.8092], ["H", "2a", 0.1273, 0.214, 0.6123], ["H", "2a", 0.1378, 0.498, 0.0816], ["H", "2a", 0.3271, 0.7931, 0.8526], ["H", "2a", 0.3206, 0.7925, 0.061], ["H", "2a", 0.3252, 0.9418, 0.3031], ["H", "2a", 0.3619, 0.1735, 0.7551], ["H", "2a", 0.3898, 0.664, 0.2692], ["H", "2a", 0.412, 0.3063, 0.5775], ["H", "2a", 0.4666, 0.3694, 0.9593], ["O", "2a", 0.1733, 0.1388, 0.0545], ["O", "2a", 0.3635, 0.3598, 0.0899], ["N", "2a", 0.4198, 0.8631, 0.5788], ["N", "2a", 0.4794, 0.445, 0.8804], ["Br", "2a", 0.1794, 0.3838, 0.3512]], "relaxed_in": "r²SCAN+rVV10", "starting_structure": "a measured one from the Crystallography Open Database"}, "values": {"r²SCAN_gap_without_the_coupling_eV": 3.62, "r²SCAN_gap_with_the_coupling_eV": 3.62, "valence_top_at": "zone-boundary point k = (0.5, 0, 0)", "conduction_bottom_at": "near k = (0, 0.46, 0.08)", "valence_spin_splitting_meV": 0, "valence_spin_splitting_coefficient_α_eV_Å": "under 0.05", "conduction_spin_splitting_meV": 4}, "ground_state": {"method": "r²SCAN+rVV10", "program": "dft", "energy_above_hull_meV_per_atom": 266, "magnetic_order": "none"}, "notes_on_the_results": {"notes": ["Without the coupling, neither edge is a threefold level that lies clear of the other bands, so no split-off energy is given.", "Spins at the valence edge: the band's two branches lie within 1 meV of each other. Near the zone-boundary point k = (0.5, 0, 0) they have no splitting that is linear in k, or one with a coefficient under 0.05 eV Å.", "Spins at the conduction edge: the band's two branches lie 3.8 meV apart. The edge lies 0.069 Å⁻¹ from the zone-boundary point k = (0, 0.5, 0), where time reversal makes them meet, and 8.9 meV lower than the band there. That is more than the splitting, so the edge has been moved by something else, and no linear coefficient describes it.", "The remaining notes are on the crystal's structure and ground state.", "Its volume ends 6% smaller than in the measured structure from which it began. The calculation leaves out thermal and zero-point expansion."]}, "run_times": {"this_property": ["r²SCAN single point, 2 runs (62 atoms): 8 s (16 k-points) and 17 s (72 k-points) on 16 vCPUs (AMD EPYC).", "r²SCAN single point with band energies, 3 runs (62 atoms, 16 k-points): from 38 s (bands at 61 k-points) to 66 s (bands at 43 k-points) on 16 vCPUs (Intel Xeon), summing to 2.8 min.", "r²SCAN+SOC single point with band energies (62 atoms, 16 k-points, with a search for the band edges over many further k-points): 99 s on 16 vCPUs (AMD EPYC).", "Together these used 78 vCPU-minutes."]}}